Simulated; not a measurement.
{"title": "On bare bixbyite Y₂O₃(111), one Y atom takes 1 CF₃COO", "sort": "removal by an acid", "process": "A model of a step in thermal atomic layer etching. Materials and reagents are varied systematically, so this pair needn't be a known or workable etch.", "surface": "bare bixbyite Y₂O₃(111). The reacting atom is one of the top Y atoms, chosen for its low coordination. It starts with 5 O as neighbours.", "notation": "Each energy is that of its equation's right side less the left, so it's negative where energy is released. What isn't in square brackets is a gas.", "series": [{"series": "On oxides, a metal atom takes 1 CF₃COO", "what_changes": "the surface", "here": "bare bixbyite Y₂O₃(111)"}, {"series": "On the (111) face of a bixbyite oxide, a metal atom takes 1 CF₃COO", "what_changes": "the compound", "here": "Y₂O₃"}, {"series": "On bare bixbyite Y₂O₃(111), one Y atom takes 1 of an anionic ligand", "what_changes": "the ligand", "here": "CF₃COO"}, {"series": "On bare bixbyite Y₂O₃(111), one Y atom takes one CF₃COO after another", "what_changes": "their number", "here": 1}], "method": {"slab": "The slab was cut from the bulk crystal, with 3 trilayers, of which the lowest is held. Its back is bare and relaxed. For this record DFT relaxed all but the 40 held atoms of the slab's 120 (Y₄₈O₇₂), in a periodic cell of 14.97 by 14.97 Å at 120° (1.94 nm²) that is 27.5 Å high.", "dft": "Plane-wave PAW DFT in our DFT code, with a cutoff of 570 eV (around which the plane waves fade out), the Γ point alone, Gaussian smearing of 0.02 eV and a dipole correction. Each gas is one molecule in a box, at the same cutoff. Structures were converged on r²SCAN+rVV10's own forces, to 0.03 eV/Å unless a doubt says otherwise, by our optimiser, in which a learned potential only chooses the next point. Each energy is then a single point with a search for lower electronic states, magnetic ones included. The values in HSE06-D3(BJ), rev-vdW-DF2, RPBE and ωB97M-V are such single points on r²SCAN+rVV10's structures, and not those methods' own minima or saddles. RPBE has no dispersion term, so can put a state that dispersion binds, as it does a large adsorbed molecule, far too high.", "search": "Each changed surface was searched with the potential PET-MAD-S 1.6, learned from r²SCAN without spin, with D3(BJ) added, in 432 relaxations from random starts, short hot dynamics, ligands placed anew, hops of anions and hops of protons. Only forms in which every ligand is whole and bonded to the reacting atom, and no other metal atom has moved by over 1.6 Å, were counted. Those counts include a deeper search, from new starts and with more moves of anions, for the surface with 1 CF₃COO on its Y atom and 1 H on its O atoms. Molecules' shapes and spins were searched with the learned potential OrbMol-v2. DFT relaxed the lowest one or few of each, and its own lowest is given. A lower form may exist."}, "known_errors": ["This sort missed our check against whether acetylacetone etches oxide powders continuously, a little or not at all, which tests only an order. Over 9 cases, the energy of an atom's whole removal from one flat face in r²SCAN+rVV10 put 7 of 20 like pairs (35%) in the measured order, where the mark was 75% and chance gives 50%. So these energies alone don't tell which oxides an acid etches. No other acid was tested. Split afterwards, 4 of 6 pairs of one valence were right, but only 3 of the other 14. The likely reason is that these energies lack the entropy of the gas that is used up, and so favour a metal that takes more ligands.", "A search with twice the effort and another seed led DFT to a form of one of the changed surfaces over 0.1 eV lower in 11 of 46 repeated cases (by up to 1.33 eV). Those repeats were made without any deeper search. On halides, slabs with 1.5 to 2.1 times the atoms changed 12 cases' energies by 0.076 eV on average (2.1% of their mean size), and by at most 0.22. VASP, on the same structures and where it found the same total moments, changed 26 cases' energies by 0.035 eV on average (1.3% of their mean size), and by at most 0.18. A finer k-mesh changed 24 cases' energies by 0.007 eV on average (0.2% of their mean size), and by at most 0.08.", "With two or more ligands on the atom, one search alone can miss a far lower form. ", "Molecules and crystals passed our check of the changes between like cases, against measured or tabulated enthalpies, which include the vibrations that these energies lack. r²SCAN+rVV10's mean errors, with their shares of the enthalpies' mean size, were 0.17 eV (5%) for 19 sublimations of halides, 0.10 eV (9%) for 13 gaseous dimers and adducts, 0.31 eV (33%) for 9 gas reactions that each exchange two to four F for Cl (half of it from InF₃ alone) and 0.33 eV (35%) for 4 reactions that form gaseous acetylacetonates. In the first two groups its values mostly lie above the enthalpies. On r²SCAN+rVV10's structures the four shares were 4, 8, 50 and 52% in HSE06-D3(BJ); 11, 10, 39 and 46% in rev-vdW-DF2; 43, 42, 41 and 53% in RPBE; 4, 5, 35 and 24% in ωB97M-V.", "Energies are electronic ones, extrapolated to no smearing, with no zero-point, thermal or entropy terms and no spin–orbit coupling. They hold for this slab and coverage, and the slab's size wasn't varied for this case.", "These are differences between minima. No barrier was calculated, nor any decomposition of the ligands, and each gas is the one written molecule, though some would condense or form larger ones."], "values": [{"quantity": "energy to take up the last ligand from its acid", "definition": "[the starting surface] + CF₃COOH → [the surface with 1 CF₃COO on its Y atom and 1 H on its O atoms]", "eV": {"r²SCAN+rVV10": -3.09, "HSE06-D3(BJ)": -3.06, "rev-vdW-DF2": -2.76, "RPBE": -2.0, "ωB97M-V": -3.21}, "agreement": "The 4 methods with dispersion agree on the sign, and span 0.45 eV, or 15% of r²SCAN+rVV10's value. RPBE, without dispersion, has the same sign as r²SCAN+rVV10."}], "notes": ["In the search for the surface with 1 CF₃COO on its Y atom and 1 H on its O atoms, the learned potential met a form 0.72 eV below its own lowest, in which a ligand was no longer bonded to the reacting atom, and which DFT didn't calculate. That form was passed over, so the state may be metastable."], "states": {"about": "All of these are r²SCAN+rVV10's, unless a key names another method. An atom's number is its place in the cell, and a bonded neighbour is any atom within about 1.3 times the sum of the covalent radii. A slab's gap and edges are those of the whole thin slab at its k-points, surface states and underside included, so they aren't the material's own. The dipole is the whole cell's, and is positive where its positive end is on top. Numbers differ from state to state. Positions are those of the reacting atom, its ligands and their bonded neighbours, or of the atoms around a vacancy, with the vacuum along +z.", "each": [{"state": "the starting surface", "formula": "Y₄₈O₇₂", "bonded_neighbours_Å": {"Y106": "O115 2.18, O80 2.20, O111 2.24, O109 2.24, O88 2.40"}, "bonds_that_tie_it_to_the_surface_Å": {"Y106": [2.18, 2.2, 2.24, 2.24, 2.4]}, "bader_charges_e": {"Y106": 2.19}, "gap_eV": {"r²SCAN+rVV10": 3.51, "HSE06-D3(BJ)": 4.38}, "band_edges_from_the_vacuum_eV": {"r²SCAN+rVV10": {"highest_filled": -5.7, "lowest_empty": -2.19}, "HSE06-D3(BJ)": {"highest_filled": -6.37, "lowest_empty": -1.99}}, "dipole_e_Å": 0.0, "positions_Å": "O80 9.28 3.36 11.06; O88 9.46 0.75 12.39; Y106 9.36 3.00 13.22; O109 7.29 2.23 13.59; O111 9.39 5.20 13.59; O115 11.37 2.33 13.72"}, {"state": "the surface with 1 CF₃COO on its Y atom and 1 H on its O atoms", "formula": "Y₄₈C₂HO₇₄F₃", "other_starts_relaxed_by_dft_lie_higher_by_eV": [0.0, 0.12, 0.12], "bonded_neighbours_Å": {"Y106": "O115 2.19, O109 2.23, O111 2.23, O80 2.28, O88 2.44, O128 2.53", "H121": "O118 0.96"}, "bonds_that_tie_it_to_the_surface_Å": {"Y106": [2.19, 2.23, 2.23, 2.28, 2.44]}, "ligands'_bonds_to_metal_atoms_Å": ["CF₃COO: O122–Y99 2.54, O122–Y103 2.68, O128–Y106 2.53"], "rise_from_its_starting_place_Å": 0.08, "bader_charges_e": {"Y106": 2.23, "O122": -1.32, "O128": -1.25, "sum over the ligands": -0.89}, "gap_eV": {"r²SCAN+rVV10": 3.53, "HSE06-D3(BJ)": 4.4}, "band_edges_from_the_vacuum_eV": {"r²SCAN+rVV10": {"highest_filled": -5.9, "lowest_empty": -2.37}, "HSE06-D3(BJ)": {"highest_filled": -6.57, "lowest_empty": -2.17}}, "dipole_e_Å": -0.21, "positions_Å": "O80 9.27 3.39 11.05; O88 9.53 0.80 12.26; Y99 7.51 0.05 13.08; Y103 11.40 0.22 13.18; Y106 9.33 3.00 13.30; O109 7.25 2.21 13.41; O111 9.38 5.22 13.59; O115 11.39 2.34 13.67; O118 13.17 -1.06 14.23; H121 13.21 -1.15 15.19; O122 9.33 -0.18 14.83; C123 9.49 0.75 15.70; C124 10.21 0.27 16.98; F125 9.63 -0.82 17.51; F126 11.48 -0.08 16.63; F127 10.30 1.20 17.92; O128 9.21 1.94 15.59"}, {"state": "CF₃COOH", "formula": "C₂HO₂F₃", "bonded_neighbours_Å": {"H1": "O2 0.97"}, "bader_charges_e": {"H1": 0.61, "O8": -1.18}}]}, "run_times": ["r²SCAN+rVV10 relaxation in our DFT code, with the learned potential PET-MAD choosing the steps, 5 runs (120 to 128 atoms): 65 to 342 s each on 16 vCPUs (AMD EPYC, Intel Xeon).", "r²SCAN+rVV10 single point in our DFT code, with a search for lower electronic states, 5 runs (120 to 128 atoms): 198 to 583 s each on 16 vCPUs (AMD EPYC, Intel Xeon).", "search for low forms with the learned potential PET-MAD and D3(BJ), 4 runs (122 to 128 atoms): 1,667 to 3,117 s each on 16 vCPUs (AMD EPYC, Intel Xeon).", "search for low forms with the learned potential PET-MAD and D3(BJ) (120 atoms): 2,345 s on 32 vCPUs (AMD EPYC).", "rev-vdW-DF2 single point in our DFT code, with a search for lower electronic states, 2 runs (120 to 128 atoms): 75 to 112 s each on 16 vCPUs (AMD EPYC, Intel Xeon).", "RPBE single point in our DFT code, with a search for lower electronic states, 2 runs (120 to 128 atoms): 60 to 63 s each on 16 vCPUs (AMD EPYC).", "HSE06-D3(BJ) single point in our DFT code, with a search for lower electronic states (120 atoms): 18 s on one H200.", "ωB97M-V single point in our DFT code, with a search for lower electronic states (120 atoms): 44 s on one H200.", "HSE06-D3(BJ) single point in our DFT code, with a search for lower electronic states (128 atoms): 27 s on one H100.", "ωB97M-V single point in our DFT code, with a search for lower electronic states (128 atoms): 63 s on one H100.", "search for a molecule's low forms with the learned potential OrbMol-v2 (8 atoms): 22 s on 8 vCPUs (AMD EPYC).", "r²SCAN+rVV10 relaxation of a molecule in our DFT code, with the learned potential OrbMol-v2 choosing the steps (8 atoms): 20 s on 16 vCPUs (AMD EPYC).", "r²SCAN+rVV10 single point of a molecule in our DFT code, with a search for lower electronic states (8 atoms): 38 s on 8 vCPUs (AMD EPYC).", "rev-vdW-DF2 single point of a molecule in our DFT code, with a search for lower electronic states (8 atoms): 27 s on 8 vCPUs (AMD EPYC).", "RPBE single point of a molecule in our DFT code, with a search for lower electronic states (8 atoms): 14 s on 8 vCPUs (AMD EPYC).", "HSE06-D3(BJ) single point of a molecule in our DFT code, with a search for lower electronic states (8 atoms): 15 s on one H200.", "ωB97M-V single point of a molecule in our DFT code, with a search for lower electronic states (8 atoms): 19 s on one H200."]}